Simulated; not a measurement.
{"formula": "Cs2YPaSe4", "space_group": "P2/m", "property": "altermagnetism and spin splitting", "method": {"name": "r²SCAN+rVV10", "program": "dft", "known_error": "Its classing of a given order agreed with a second analysis for all 137 antiferromagnets in our tests, so it is as sure as the calculated order and structure."}, "notes": ["These values belong to the calculated collinear order, which may well not be the real one, and another order would have others.", "The values leave out spin–orbit coupling.", "The remaining notes are on the crystal's structure and ground state.", "Few compounds of Pa have been made, so a missing competing phase is likelier than usual.", "A partly filled 5f shell has several states in r²SCAN, and a calculation can end in one that is up to 0.1 eV per atom above the lowest, with another gap and another ranking of the magnetic orders.", "The moments on protactinium are the spins alone, without the orbital moment, which opposes the spin and is usually as large or larger. The real moments on protactinium, and their order, may be quite different, or they may vanish.", "r²SCAN puts the filled 5f levels of protactinium too high and the empty ones too low, which can close a gap.", "r²SCAN+rVV10 can give a metal moments that are too large, or that the real one lacks, and can choose the wrong order."], "structure": {"cell": {"a": 7.363, "b": 4.218, "c": 8.705, "beta": 106.18}, "sites": [["Cs", "1a", 0, 0, 0], ["Cs", "1e", 0.5, 0.5, 0], ["Y", "1f", 0, 0.5, 0.5], ["Pa", "1g", 0.5, 0, 0.5], ["Se", "2m", 0.2264, 0, 0.6885], ["Se", "2n", 0.2652, 0.5, 0.3086]], "relaxed_in": "r²SCAN+rVV10", "starting_structure": "a calculated one from the Alexandria database"}, "values": {"is_altermagnet": false, "largest_spin_moment_within_a_sphere_μB": 1.35}, "ground_state": {"method": "r²SCAN+rVV10", "program": "dft", "energy_above_hull_meV_per_atom": 16, "magnetic_order": "antiferromagnetic"}, "notes_on_the_results": {"notes": ["In the calculated order, spins are parallel out to 8.49 Å, and opposed in all of the Pa–Pa pairs at 8.70 Å and in all at 9.67 Å. The real crystal's pattern can be another.", "It isn't an altermagnet, since a translation takes one spin's atoms to the other's, which makes the two spins' bands the same at every k-point. None of the orders that were searched is one."]}}